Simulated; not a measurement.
{"formula": "RaCu3O4", "space_group": "Cmmm", "property": "relaxed structure and formation energy", "method": {"name": "r²SCAN+U (U = 3 eV on Cu)", "program": "dft", "known_error": "On oxides, oxysalts and halides of mono- and divalent Cu in our tests, each left out of the fit of its elements' energies, it missed measured formation enthalpies by 0.02 eV per atom on average."}, "notes": ["A learned potential took the relaxation's first steps, and DFT finished it. No distortion of lower symmetry was looked for, except any that an order of spins or orbitals brings, so the crystal may be unstable against one.", "The values with spin–orbit coupling rest on a further run, with no atom moved and the spins started along c. All the others leave it out.", "The hull is built from a list of measured and predicted phases of these elements, in the same method. Most of those were relaxed by a learned potential and then loosely by DFT, which in a few left the potential's cell as it was.", "The energies of the metals with a U, and of O₂, F₂ and Cl₂, each have a shift that is fitted to measured formation enthalpies.", "A label such as Cu1 counts that element's sites, in the structure's order.", "The formation energy is relative to bcc Ra, Cu's fitted energy and O₂'s fitted energy.", "Our list of phases has no other structure of this formula, so none was compared.", "Nearly all the compounds of Ra from which the hull is built are copies of like elements' compounds, so a missing competing phase is likelier than usual.", "Radium has no stable isotope, so this crystal is radioactive.", "Its gap is called direct or indirect in the zone of the magnetic cell, which is twice as large as the crystal's primitive cell and folds its bands.", "In our tests on ten oxides and oxychlorides of divalent Cu, the gap in r²SCAN with a U missed measured ones by 0.4 eV on average, and was from 1.0 too narrow to 0.4 too wide.", "r²SCAN+U can choose the wrong magnetic order, or give one to a crystal that really has none."], "caution": "Some of these results are doubtful; see the notes after them.", "structure": {"cell": {"a": 5.548, "b": 11.024, "c": 4.141}, "sites": [["Ra", "2a", 0, 0, 0], ["Cu", "2c", 0.5, 0, 0.5], ["Cu", "4j", 0, 0.2474, 0.5], ["O", "8q", 0.241, 0.3718, 0.5]], "relaxed_in": "r²SCAN+U (U = 3 eV on Cu)", "before_relaxation": {"source": "a guess, made by putting other elements into another crystal's structure, with its cell estimated from like compounds, by learned potentials and a fit to DFT's volumes", "space_group": "Cmmm", "cell": {"a": 5.528, "b": 11.057, "c": 4.114}, "sites": [["Ra", "2a", 0, 0, 0], ["Cu", "2c", 0.5, 0, 0.5], ["Cu", "4j", 0, 0.2476, 0.5], ["O", "8q", 0.2447, 0.3705, 0.5]]}}, "values": {"formation_energy_eV_per_atom": -1.307, "energy_above_hull_meV_per_atom": 0, "band_gap_eV": 1.26, "gap_is_direct": false, "least_direct_gap_eV": 1.43, "density_g_per_cm3": 6.3, "volume_Å3_per_atom": 15.83, "magnetic_order": "antiferromagnetic", "kind_of_order_is_decided_in_this_method": true, "net_moment_μB_per_formula_unit": 0.0, "formation_energy_with_spin_orbit_eV_per_atom": -1.307, "band_gap_with_spin_orbit_eV": 1.26, "dimensions_of_bonding": 3, "is_polar": false, "nearest_neighbours_Å": {"Cu–O": 1.92, "Ra–O": 2.89}, "neighbours": {"Ra": "8 O at 2.89 Å", "Cu1": "4 O at 1.95 Å [CuO₄ square, angles 87 to 93°]", "Cu2": "4 O (2 at 1.92 and 2 at 1.95 Å) [CuO₄ square, angles 88 to 95°]", "O": "3 Cu (1 at 1.92 and 2 at 1.95 Å) and 2 Ra at 2.89 Å"}, "shortest_distances_of_other_pairs_Å": {"Cu–Cu": 2.77, "Ra–Cu": 3.42}, "lowest_mixture_of_other_formulas": [{"formula": "CuO", "space_group": "C2/c", "share_of_atoms": 0.5, "formation_energy_eV_per_atom": -0.813, "structure_is_from": "the Materials Project"}, {"formula": "RaCuO2", "space_group": "Cmcm", "share_of_atoms": 0.5, "formation_energy_eV_per_atom": -1.799, "structure_is_by_analogy": true}], "energy_above_that_mixture_meV_per_atom": -1}, "notes_on_the_results": {"notes": ["Through its 8 O, Ra shares faces with 2 Ra, edges with 8 Cu, and corners with 8 Cu. Through its 4 O, Cu1 shares edges with 4 Ra and 2 Cu, and corners with 4 Cu (Cu–O–Cu 176°). Through its 4 O, Cu2 shares edges with 2 Ra and 3 Cu, and corners with 4 Ra and 2 Cu (Cu–O–Cu 176°).", "The relaxed crystal is itself among the listed phases, one built by analogy with a form of BaCu₃O₄.", "Occupations of the d shells' natural orbitals, out of 1 for each spin, with U = 3 eV on Cu: Cu1, majority 1.00 × 3, 0.98 × 2 and minority 1.00 × 3, 0.97, 0.46; Cu2, majority 1.00 × 3, 0.98 × 2 and minority 1.00 × 3, 0.97, 0.41.", "The electrons with a U may settle in several states, and this is the lowest that a search found in this cell."]}, "run_times": {"relaxation_and_ground_state": ["The learned potential PET-MAD, first guess at the structure, which DFT may not use (8 atoms): 13 s on 4 vCPUs (Intel Xeon).", "r²SCAN+U single point, 22 runs: from 12 s (8 atoms, 48 k-points, light settings) to 2.8 min (16 atoms, 24 k-points, spin-polarised, light settings) on 4 vCPUs (Intel Xeon), summing to 18 min.", "r²SCAN+U single point (16 atoms, 180 k-points, spin-polarised): 14 s on 16 vCPUs (AMD EPYC).", "r²SCAN+U search for the lowest filling of the orbitals, 2 runs (spin-polarised, light settings): 23 s (8 atoms, 32 k-points) and 28 s (16 atoms, 16 k-points) on 4 vCPUs (Intel Xeon).", "r²SCAN+U relaxation, 2 runs (spin-polarised): 65 s (8 atoms, 160 k-points, 6 steps) and 2.5 min (16 atoms, 180 k-points, 5 steps) on 16 vCPUs (Intel Xeon).", "r²SCAN+U single point with band energies, 2 runs (16 atoms, 180 k-points, spin-polarised): 13 s (bands at 14 k-points) and 44 s (bands at 55 k-points) on 16 vCPUs.", "r²SCAN+U single point with band energies (16 atoms, 24 k-points, bands at 9 k-points, spin-polarised): 61 s on 4 vCPUs (Intel Xeon).", "r²SCAN+U+SOC single point with band energies (16 atoms, 24 k-points, bands at 9 k-points): 2.2 min on 16 vCPUs (Intel Xeon).", "Together these used 3.2 vCPU-hours."]}}